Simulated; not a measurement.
{"formula": "CaRh4As3", "space_group": "P4/mmm", "property": "optical response and colour of a metal", "method": {"name": "r²SCAN", "program": "dft", "known_error": "In our tests on 21 metals, its reflectance near 633 nm missed the measured one by 4 percentage points in the median, but by 19 to 28 in copper, TiN and AuAl₂, and in an earlier test by 38 in VN."}, "notes": ["The spectrum is that of independent particles, without local fields or spin–orbit coupling. The free electrons' damping isn't calculated, but taken as 0.1 eV. The transitions between bands are smeared by 0.1 eV, and their lifetimes, which would smooth peaks and dips, are left out.", "A reflectance is a flat surface's at normal incidence, and the colour is that of its mirror reflection in daylight. They and ε are means over polarisations. The film is free-standing and has that mean ε, and the sunlight is AM1.5G. The sphere is far smaller than the wavelength, and a value for a range is a mean over photon energy.", "The lowest plasmon is taken as the first energy at which ε₁ rises through zero with an ε₂ under 2, or under 5 if that zero is sharp. The strongest peak of energy loss can lie far higher. Over 8 eV ε₁ often grazes zero, so the plasmon can be many eV wide, and another zero could have counted. Its energy hasn't been tested against measurement."], "values": {"unscreened_plasma_energy_of_free_electrons_eV": 3.09, "least_unscreened_plasma_energy_over_polarisations_eV": 2.82, "polarisation_of_plasmon_and_onset": "across c", "lowest_plasmon_eV": 19.94, "interband_onset_eV": null, "reflectance_percent": {"450 nm": 49, "550 nm": 56, "633 nm": 56, "650 nm": 55}, "permittivity_at_633_nm": {"ε1": 1.7, "ε2": 24}, "interband_ε2": {"0.5 eV": 25, "0.75 eV": 33, "1 eV": 35, "1.25 eV": 32, "1.5 eV": 26, "2 eV": 23, "3 eV": 11, "5 eV": 7.2}, "colour_CIELAB": {"L*": 79, "a*": 0, "b*": 6, "C*": 6}, "sunlight_absorbed_by_an_opaque_piece_percent": 45, "daylight_through_a_10_nm_film_percent": 23, "width_of_hyperbolic_range_eV": 0.0, "absorption_of_a_small_sphere_in_water_um2_per_um3": {"400 to 700 nm": 17, "700 to 1350 nm": 4.4}, "mean_interband_ε2_from_800_to_2500_nm": 31}, "structure": {"cell": {"a": 4.084, "c": 8.094}, "sites": [["Ca", "1a", 0, 0, 0], ["Rh", "4i", 0, 0.5, 0.3215], ["As", "1b", 0, 0, 0.5], ["As", "2h", 0.5, 0.5, 0.1609]], "relaxed_in": "r²SCAN", "starting_structure": "a calculated one from the Alexandria database"}, "ground_state": {"method": "r²SCAN", "program": "dft", "energy_above_hull_meV_per_atom": 38, "magnetic_order": "none"}, "notes_on_the_results": {"notes": ["The free electrons' plasma energy is 3.09 eV (3.2 across c and 2.8 along c). The plasmon is given for light polarised across c, where the crystal conducts best. That polarisation's ε₁ first rises through zero at 0.56 eV, but with an ε₂ of 30 that is too damped to count as a plasmon. The lowest zero that is sharp, or has little loss, is the plasmon at 19.94 eV.", "Up to 8 eV, the mean ε₂ of the transitions between bands has a local peak of 37 at 0.9 eV. For light polarised across c, the ε₂ of the transitions between bands is already over 1 at 0.3 eV, the lowest energy that is looked at, so no onset is given. A clear window, in which it stays under 1 just above the plasmon, is looked for only where the plasmon lies under 5 eV.", "At 633 nm, by axis, ε is 4.4 + 25i across c and −3.9 + 21i along c. Depending on the polarisation, it reflects 55% across c and 58% along c, a contrast of 4 points by the unrounded values.", "The absorption of a small sphere of it in water has no strong, clear peak between 0.5 and 5 eV, but rises to 68 μm² per μm³ by 5 eV. The sphere's plasmon needs ε₁ near −3.5 and a small ε₂.", "From 4.11 eV to 5.09 eV, ε₁ is negative for one polarisation and positive for another, and that is the widest of several such stretches. But to count as hyperbolic it has to be larger in size than ε₂ in both, and no such range is 0.05 eV wide. Within that stretch it comes nearest at 4.68 eV, where ε is −2.6 + 8.1i across c and 1.5 + 9.0i along c."]}, "run_times": {"this_property": ["r²SCAN single point with independent-particle optics (8 atoms, 432 k-points, 128 bands, k·p interpolation between the k-points): 90 s on 4 vCPUs (AMD EPYC)."]}}